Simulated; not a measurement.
{"formula": "Si2Se3S", "space_group": "Cm", "property": "point defect", "of": {"defect": "N on S's site"}, "method": {"name": "r²SCAN+rVV10 supercell at one k-point, searched from several starting structures in PBEsol, corrected for its size, and set against HSE06's band edges", "program": "VASP 6.6.1, with our DFT code for the band edges and the permittivity, and pydefect 0.10.1 for the correction", "known_error": "Twenty-four acceptors' levels were 0.26 eV from measured ones on average, and mostly too deep, and localised holes were up to 0.8 eV too deep; formation energies were 0.5 eV off for Schottky and Frenkel pairs, nearly all in halides, and a like calculation of neutral oxygen vacancies was 0.8 eV off."}, "notes": ["Charges from +1 to −1 were calculated, in a supercell of 48 atoms whose images lie 11.5 Å apart. There, at one mean-value k-point, away from Γ, VASP relaxed nine defect structures with PBEsol, and then, with r²SCAN+rVV10, the best at each charge that the defect held. A relaxation stops, often at its first step in the second functional, once it is predicted to gain under 4 meV more in the first or 8 meV in the second, and that gain is counted. One that runs out of steps may have up to 50 meV left. The size correction (after Kumagai and Oba) uses a static permittivity of 4.0 to 8.8 by axis.", "N₂ is taken as no richer than at 1000 K and 1 bar, and all else is at 0 K.", "The remaining notes are on the crystal's structure and ground state.", "The gap in r²SCAN+rVV10 is typically 20 to 30% too narrow, by our tests."], "caution": "Some of these results are doubtful; see the notes after them.", "values": {"host_band_gap_eV": 2.89, "stable_charges": [0, -1], "further_charges_may_be_stable": true, "transition_levels": [{"charges": "0/-1", "above_valence_band_eV": 1.27, "below_conduction_band_eV": 1.62, "kind": "hole localised at the defect"}], "formation_energy_with_fermi_level_at_valence_band_top_eV": {"0": 2.46, "-1": 3.73}, "formation_energy_with_fermi_level_in_mid_gap_eV": 2.28, "growth_for_these_energies": {"favours_the_defect": "most", "chemical_potentials_from_elements_at_0_K_eV": {"N": -1.22, "S": -0.37}, "in_equilibrium_with": ["the phases into which the crystal would decompose, in its place", "elemental Se", "solid SiS₂ from the Materials Project", "solid SiSe₂ (structure by analogy)", "solid Si₃N₄ from the Materials Project"]}, "unpaired_electrons": {"0": 1, "-1": 0}, "capture_of_a_carrier": {"charge_before": 0, "captures": "electron", "zero_phonon_line_eV": 1.63, "relaxation_energy_eV": 0.71, "mean_phonon_energy_meV": 49, "huang_rhys_factor": 14.5, "classical_barrier_to_nonradiative_capture_eV": 0.29, "emission_peak_if_radiative_eV": 0.91, "emission_width_at_300_K_eV": 0.51}}, "structure": {"cell": {"a": 11.293, "b": 5.759, "c": 5.856, "beta": 121.02}, "sites": [["Si", "4b", 0, 0.2467, 0], ["Se", "2a", 0.1249, 0, 0.3472], ["Se", "2a", 0.3727, 0, 0.0863], ["Se", "2a", 0.6225, 0, 0.9012], ["S", "2a", 0.8865, 0, 0.6876]], "relaxed_in": "r²SCAN+rVV10", "starting_structure": "a calculated one from the Open Quantum Materials Database"}, "ground_state": {"method": "r²SCAN+rVV10", "program": "our DFT code", "energy_above_hull_meV_per_atom": 17, "magnetic_order": "none"}, "notes_on_the_results": {"notes": ["Aligned by the mean electrostatic potential, HSE06's valence-band top lies 0.36 eV below r²SCAN+rVV10's, and its conduction-band bottom 0.28 eV above r²SCAN+rVV10's, whose gap is 2.25 eV with the supercell's settings. Unless it is said below, a deep level stays put while those edges move, so its depth changes by that edge's shift.", "At the level (0/−1) the hole is localised on and around one N (one with 2 Si neighbours). Its energy is taken from the orbital that it empties, in the distorted cell with that orbital filled, since r²SCAN would spread it out, and moves with the valence-band top from r²SCAN to HSE06. It isn't known whether the defect can turn positive, since no starting structure put a second hole into the first one's distortion.", "At a charge of −1, it has 2 Si at 1.69 Å, where S had 2 Si at 2.14 Å, and lies 0.5 Å off the site. At a charge of 0 the defect has the localised hole. 53% of its orbital is on one N, with 34% on one Se nearby. The N's 2 bonds to Si, of 1.69 Å, hardly change. The angle between those two bonds opens from 97° to 110°. Another bond of 2.52 Å, between two Si, lengthens by 0.25 Å.", "These energies put the crystal 17 meV per atom above its competing phases of other formulas, which is within the functional's error, so it is taken as level with them, which narrows the chemical potentials' range or fixes them.", "At a charge of 0 the defect can capture an electron from the conduction-band bottom, which frees 1.63 eV. The atoms then move, by 4.4 amu^½ Å in mass-weighted distance, and give 0.71 eV to phonons, so the emission peaks at 0.91 eV. Of that relaxation, 0.08 eV is the correction for the cell's size, mostly for the ions' polarisation beyond it. The motion and its forces are only those within the cell. By the forces that set off that motion, the phonons' mean energy is 49 meV, and so the Huang–Rhys factor is 15. That makes the band 0.44 eV wide at half its height in the cold, and 0.51 eV at 300 K. The two states' parabolas cross 0.29 eV up, which is the classical barrier to capture without light. Any error in HSE06's gap passes into these energies. Stiff modes rule the phonons' mean energy, so the Huang–Rhys factor is a lower bound. In our tests in GaN, this method's emission peaks were 0.15 to 0.9 eV too low.", "At a charge of +1 at least one starting structure didn't settle, or rearranged the whole cell, and is left out.", "Only the nearest neighbours are listed, so longer bonds may be left out. HSE06 often makes so wide a gap too narrow, by a few tenths of an eV or, in the widest, by over 2 eV, so levels may lie further from one edge or both than is given, and one just inside the true gap may be missed. The edges' error also passes into the formation energies of charged states, and of those with a shallow or localised carrier."]}, "run_times": {"this_property": ["Our DFT code, r²SCAN single point, 2 runs (6 atoms): 9 s (60 k-points) and 13 s (245 k-points) on 4 vCPUs (AMD EPYC).", "Our DFT code, r²SCAN single point with band energies, 3 runs (6 atoms): from 8 s (60 k-points, bands at 15 k-points) to 16 s (60 k-points, bands at 118 k-points) on 4 vCPUs (AMD EPYC), summing to 36 s.", "Our DFT code, HSE06 single point with band energies (6 atoms, 60 k-points, bands at 3 k-points): 42 s on 16 vCPUs (AMD EPYC).", "Our DFT code, r²SCAN DFPT Γ-point phonons, permittivity and Born charges with their ground state (6 atoms, 120 k-points, further k-points of its own for the field's response): 22 s on 16 vCPUs (AMD EPYC).", "pydefect, finite-size charge corrections, 18 runs: 2 to 4 s each on 4 vCPUs (AMD EPYC), summing to 43 s.", "Its runs, timed or not, include those on the perfect crystal, and any on an element, but not those behind its hull of competing phases."]}}